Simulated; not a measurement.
{"material": "amorphous Si₇₅C₁₇O₈ at 2.451 g/cm³", "family": "covalent amorphous films", "design": {"base": "Si", "second": "C", "second_percent": 17, "third": "O", "third_percent": 8, "fourth": null, "fourth_percent": 0, "packing": 101}, "nominal_atomic_percent": {"C": 17.0, "O": 8.0, "Si": 75.0}, "method": "One cell of this glass, which learned potentials quenched from the melt and DFT then relaxed. One cell's values scatter about the glass's. Springs hindered gas molecules from forming while it was hot, and O from bonding to C or H. The density is an input. So fast a quench leaves far more dangling bonds than a real film has, and the composition may really crystallise or unmix. VASP then calculated the cells in r²SCAN+rVV10 at one k-point, without spin. A cell counts as relaxed if no force is over 0.15 eV/Å. A learned potential proposes how the ions follow a strain or a field, and directions in which it slides are pinned. That can leave one cell's modulus a fifth too high. The moduli are Voigt's averages, an upper bound. Neighbours are counted within 0.4 Å of the sum of their covalent radii but not across four-membered rings, and their means are over the atoms other than hydrogen. The mean bond length averages each kind of bond's median, and leaves out bonds to hydrogen. The formation energy is from the elements' crystals and molecules, whose runs had their own cutoff and k-meshes, with no correction. The electrons' responses are plain r²SCAN's. The spectrum is of independent electrons on a finer mesh, with the empty bands raised by HSE06's shift. The index is at 633 nm, from ε∞ in a finite field, with that spectrum's dispersion. A defect's absorption can pull a cell's index below √ε∞.", "check_against_measurements": {"summary": "Against measurements on deposited films, at their measured densities, this method's mean error, and its root-mean-square error in a change, were: Young's modulus 15% high and 31% (9 cases, and 4 with no value); index 31% high and 76% (10 cases, and 7 with no value); dielectric constant κ 4% low and 23% (13 cases, and 1 with no value). Over amorphous materials of all sorts, they were 1% high and 2% for 50 bond lengths, and 1% high and 13% for 53 coordination numbers. The index did no better than predicting no change. No formation energy or thermal conductivity was compared.", "properties": {"Young's modulus": {"bar": "missed, with an error in a change of 31%, against a bar of 22% and 143% for predicting no change", "least_change_taken_as_resolved": "37%"}, "dielectric constant κ": {"bar": "missed, with an error in a change of 23%, against a bar of 15% and 40% for predicting no change", "least_change_taken_as_resolved": "27%"}, "mean bond length": {"bar": "missed, with an error in a change of 2.7% among films, against a bar of 2% and 22% for predicting no change", "least_change_taken_as_resolved": "4%"}, "mean coordination number": {"bar": "missed, with an error in a change of 13% (15% among films), against a bar of 10% and 69% for predicting no change", "least_change_taken_as_resolved": "17%"}}, "failed": {"refractive index": "an error in a change of 76%, against a bar of 3.5% and 18% for predicting no change"}}, "atoms_in_the_cell": {"C": 17, "O": 8, "Si": 75}, "density_g_per_cm3": 2.451, "youngs_modulus_gpa": 146.391, "mean_coordination": 3.78, "mean_bond_length_angstrom": 2.153, "formation_energy_ev_per_atom": -0.102, "pressure_gpa": -2.529, "bulk_modulus_gpa": 84.033, "shear_modulus_gpa": 60.509, "hse06_gap_between_levels_at_gamma_ev": 0.368, "failures": ["It gave no response to a field. Its gap in r²SCAN is under 0.25 eV, which is too narrow for a finite field."], "structure_from_the_learned_potential": {"cubic_cell_side_angstrom": 11.822, "positions_angstrom": {"C": [[6.622, 7.726, 7.029], [1.562, 4.412, 10.773], [3.834, 8.466, 6.209], [6.767, 5.048, 8.957], [2.926, 4.579, 1.759], [1.541, 6.451, 5.782], [4.856, 8.509, 9.526], [4.394, 5.772, 11.019], [5.779, 3.985, 3.347], [2.215, 0.837, 5.114], [10.092, 4.583, 4.238], [4.158, 5.94, 7.762], [4.137, 3.297, 9.291], [1.66, 4.039, 7.751], [11.295, 3.14, 9.08], [4.165, 3.337, 6.104], [5.631, 10.625, 7.501]], "O": [[3.429, 2.585, 3.54], [1.962, 6.674, 0.678], [4.158, 5.895, 4.897], [4.412, 2.282, 1.244], [2.363, 7.219, 9.656], [6.225, 3.495, 11.27], [6.368, 5.059, 6.026], [1.578, 3.669, 4.999]], "Si": [[9.01, 10.176, 8.441], [4.871, 1.59, 8.989], [8.788, 1.432, 4.25], [10.273, 6.976, 7.04], [10.679, 11.054, 7.021], [3.942, 6.869, 9.486], [0.345, 0.876, 4.75], [10.228, 1.394, 6.2], [2.735, 5.365, 11.812], [0.829, 6.894, 3.966], [4.899, 0.167, 10.787], [3.534, 4.137, 7.737], [7.718, 6.504, 9.741], [6.873, 8.337, 5.208], [7.195, 0.328, 11.591], [6.237, 10.791, 1.627], [10.717, 2.278, 10.676], [1.076, 8.124, 9.109], [0.971, 4.69, 6.153], [10.349, 5.478, 0.97], [11.106, 6.694, 9.255], [8.605, 3.968, 1.313], [2.568, 2.864, 10.293], [2.817, 2.593, 5.041], [7.772, 2.739, 11.261], [6.382, 8.092, 10.766], [9.605, 6.841, 11.063], [8.06, 9.308, 2.109], [4.236, 3.424, 2.399], [4.08, 9.721, 1.041], [9.826, 3.158, 3.144], [2.219, 9.396, 5.875], [1.426, 3.471, 1.895], [4.514, 0.143, 7.183], [1.087, 9.236, 3.805], [1.052, 2.31, 8.552], [10.452, 4.822, 6.019], [5.39, 4.383, 10.183], [7.292, 11.33, 7.404], [10.364, 6.144, 3.325], [5.529, 6.615, 0.629], [2.266, 10.639, 2.249], [7.349, 10.71, 5.101], [5.207, 8.89, 7.613], [9.2, 10.913, 10.734], [0.786, 11.79, 8.177], [4.271, 7.811, 2.368], [3.862, 9.9, 10.486], [5.75, 0.071, 3.672], [4.654, 8.967, 4.543], [9.132, 10.953, 3.57], [8.006, 3.541, 8.94], [1.439, 10.342, 9.917], [8.527, 8.895, 11.643], [2.385, 11.562, 6.582], [2.424, 6.373, 2.278], [6.867, 5.278, 2.28], [5.518, 2.016, 6.147], [3.383, 6.685, 6.155], [3.462, 11.453, 4.082], [0.673, 7.849, 6.776], [6.55, 2.236, 4.055], [0.58, 4.699, 9.22], [0.033, 1.928, 2.744], [8.056, 7.233, 3.406], [6.92, 1.769, 7.963], [6.052, 5.921, 7.407], [0.129, 3.906, 0.097], [5.139, 4.582, 5.038], [11.166, 10.557, 4.704], [1.152, 0.557, 1.124], [8.296, 7.924, 7.934], [11.549, 11.795, 11.08], [3.314, 1.492, 0.24], [10.006, 3.256, 7.71]]}}, "structure_relaxed_by_dft": {"cubic_cell_side_angstrom": 11.822, "positions_angstrom": {"C": [[6.628, 7.727, 7.037], [1.551, 4.393, 10.783], [3.822, 8.462, 6.24], [6.76, 5.058, 8.948], [2.921, 4.598, 1.75], [1.518, 6.435, 5.782], [4.841, 8.512, 9.532], [4.392, 5.752, 11.016], [5.773, 4.0, 3.317], [2.241, 0.824, 5.117], [10.122, 4.595, 4.208], [4.146, 5.929, 7.76], [4.145, 3.278, 9.29], [1.659, 4.005, 7.75], [11.278, 3.116, 9.1], [4.183, 3.332, 6.087], [5.675, 10.626, 7.49]], "O": [[3.425, 2.56, 3.515], [1.947, 6.704, 0.663], [4.148, 5.907, 4.892], [4.377, 2.277, 1.218], [2.357, 7.195, 9.693], [6.266, 3.505, 11.273], [6.366, 5.063, 6.01], [1.596, 3.661, 4.996]], "Si": [[9.047, 10.176, 8.474], [4.929, 1.59, 8.982], [8.813, 1.447, 4.213], [10.269, 6.986, 7.025], [10.703, 11.059, 7.039], [3.939, 6.85, 9.481], [0.368, 0.862, 4.76], [10.224, 1.395, 6.186], [2.716, 5.378, 11.79], [0.814, 6.891, 3.962], [4.91, 0.127, 10.738], [3.549, 4.122, 7.728], [7.69, 6.513, 9.745], [6.855, 8.355, 5.213], [7.195, 0.342, 11.597], [6.198, 10.81, 1.64], [10.665, 2.288, 10.717], [1.079, 8.088, 9.127], [0.971, 4.664, 6.157], [10.348, 5.529, 0.953], [11.103, 6.676, 9.26], [8.635, 3.984, 1.308], [2.579, 2.838, 10.302], [2.842, 2.581, 5.032], [7.819, 2.753, 11.249], [6.364, 8.091, 10.774], [9.577, 6.849, 11.039], [8.024, 9.326, 2.119], [4.221, 3.423, 2.384], [4.056, 9.708, 1.04], [9.867, 3.147, 3.1], [2.202, 9.382, 5.901], [1.354, 3.615, 1.979], [4.55, 0.141, 7.148], [1.088, 9.23, 3.838], [1.05, 2.282, 8.584], [10.451, 4.823, 6.006], [5.397, 4.368, 10.178], [7.356, 11.334, 7.405], [10.347, 6.193, 3.309], [5.5, 6.601, 0.626], [2.233, 10.612, 2.248], [7.36, 10.699, 5.114], [5.209, 8.889, 7.626], [9.18, 10.912, 10.77], [0.825, 11.78, 8.19], [4.263, 7.808, 2.377], [3.824, 9.875, 10.497], [5.745, 0.11, 3.698], [4.645, 8.946, 4.562], [9.134, 10.963, 3.583], [8.014, 3.572, 8.931], [1.404, 10.318, 9.943], [8.499, 8.89, 11.66], [2.412, 11.547, 6.6], [2.407, 6.398, 2.263], [6.875, 5.28, 2.249], [5.566, 2.035, 6.133], [3.372, 6.68, 6.167], [3.459, 11.434, 4.064], [0.677, 7.843, 6.798], [6.572, 2.275, 4.031], [0.582, 4.681, 9.215], [0.09, 1.921, 2.754], [8.01, 7.252, 3.398], [6.976, 1.793, 7.935], [6.041, 5.921, 7.394], [0.093, 3.935, 0.115], [5.13, 4.592, 5.02], [11.176, 10.556, 4.729], [1.152, 0.545, 1.115], [8.296, 7.934, 7.946], [11.518, 11.798, 11.091], [3.346, 1.439, 0.198], [10.004, 3.253, 7.705]]}}, "run_times": ["melt and quenches on learned NEPs in LAMMPS, and an anneal on PET-MAD-S 1.6, 6 runs (100 atoms): 2,476 to 4,630 s each on 4 vCPUs (AMD EPYC, Intel Xeon).", "r²SCAN+rVV10 relaxation in VASP, 6 runs (100 atoms): 563 to 1,652 s each on 16 vCPUs (AMD EPYC, Intel Xeon).", "r²SCAN response to a field in VASP (100 atoms): 3,682 s on 16 vCPUs (AMD EPYC).", "r²SCAN+rVV10 force constants in VASP (100 atoms): 1,286 s on 16 vCPUs (AMD EPYC).", "r²SCAN+rVV10 elastic constants in VASP, 6 runs (100 atoms): 748 to 1,515 s each on 16 vCPUs (AMD EPYC, Intel Xeon).", "HSE06 levels in VASP, 4 runs (100 atoms): 92 to 133 s each on 16 vCPUs (AMD EPYC, Intel Xeon).", "r²SCAN optical spectrum in VASP, 4 runs (100 atoms): 432 to 714 s each on 16 vCPUs (AMD EPYC, Intel Xeon).", "r²SCAN response to a field in VASP, with no result, 3 runs: 78 to 145 s each on 16 vCPUs (AMD EPYC)."]}